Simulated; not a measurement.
{"material": "amorphous Sn₇₉Zn₂₁ oxide", "nominal_atomic_percent": {"O": 64.16, "Sn": 28.32, "Zn": 7.53}, "how_its_cells_were_made": "The learned potential PET-MAD-S 1.6 cooled 6 melts of about 99 atoms (starting temperature 3200 to 3800 K) at 71 to 84 K/ps, with its pressure corrected to DFT's, to 45% of their starting temperature, and then to 300 K in a few ps. VASP, in r²SCAN+rVV10 without spin, then relaxed each glass's atoms and volume at 0 K. Springs kept the hot anions from pairing. So fast a quench leaves more disorder than a real glass has, and the composition may really crystallise or unmix.", "cell": "Number 2 of 6. One cell's values scatter about the glass's.", "atoms_in_the_cell": {"O": 64, "Sn": 28, "Zn": 8}, "structure": {"method": "A learned potential's quench, last relaxed in r²SCAN+rVV10 by our DFT code.", "cubic_cell_side_angstrom": 10.875, "positions_angstrom": {"O": [[7.72, 3.34, 6.39], [4.1, 8.76, 5.74], [1.37, 7.92, 3.54], [3.65, 9.89, 3.44], [10.44, 6.21, 2.73], [3.2, 8.89, 8.66], [5.13, 7.41, 2.88], [9.29, 9.45, 8.05], [1.0, 6.64, 6.41], [1.35, 1.32, 7.76], [3.87, 6.43, 5.04], [1.56, 5.11, 4.25], [3.76, 6.42, 7.56], [9.74, 5.2, 5.42], [0.42, 10.79, 5.01], [2.99, 2.94, 3.82], [6.77, 6.37, 5.22], [6.47, 6.21, 7.8], [3.7, 0.42, 9.5], [6.13, 5.48, 1.36], [3.13, 0.68, 5.95], [4.44, 3.63, 0.89], [3.61, 3.42, 9.08], [0.43, 2.3, 4.13], [10.44, 2.72, 6.51], [8.33, 4.79, 0.14], [6.37, 10.01, 4.11], [9.71, 8.11, 5.16], [5.14, 4.44, 3.78], [0.5, 10.58, 9.89], [5.82, 0.59, 6.67], [8.19, 4.57, 3.16], [8.84, 10.2, 2.93], [5.95, 1.9, 10.36], [6.85, 7.76, 0.31], [4.86, 4.04, 6.55], [10.5, 2.86, 9.39], [0.16, 5.57, 0.4], [6.67, 10.53, 1.4], [10.8, 3.22, 1.68], [4.25, 8.93, 0.47], [2.85, 6.82, 1.65], [4.98, 6.36, 9.93], [0.69, 7.49, 9.28], [1.15, 5.0, 8.46], [6.8, 8.67, 6.54], [5.51, 1.57, 4.24], [8.12, 1.17, 8.51], [8.73, 1.79, 3.79], [1.82, 2.24, 10.53], [1.15, 9.34, 7.23], [10.36, 8.34, 0.9], [8.74, 9.93, 10.8], [8.98, 7.14, 9.55], [6.52, 10.05, 9.19], [6.61, 2.46, 2.11], [7.86, 7.55, 2.99], [2.13, 3.5, 6.47], [8.61, 10.65, 5.82], [0.41, 0.46, 1.7], [3.96, 1.17, 1.63], [6.51, 4.32, 9.43], [8.73, 1.79, 0.39], [9.08, 4.85, 8.18]], "Sn": [[3.43, 4.5, 5.09], [0.92, 7.16, 1.57], [6.56, 3.63, 0.47], [4.68, 10.66, 5.12], [10.77, 1.65, 0.22], [10.41, 5.71, 9.4], [4.8, 7.08, 0.9], [1.64, 3.09, 8.67], [10.26, 9.63, 6.29], [3.38, 7.95, 3.8], [3.87, 2.01, 10.67], [9.55, 4.74, 1.71], [9.04, 2.82, 7.91], [6.59, 5.87, 3.29], [10.34, 0.66, 3.38], [10.15, 8.95, 9.79], [2.08, 7.52, 7.77], [5.35, 7.28, 6.38], [7.41, 0.54, 10.43], [2.07, 10.56, 8.62], [7.18, 0.71, 3.16], [4.67, 2.73, 2.76], [8.15, 8.85, 1.52], [4.82, 4.88, 8.42], [1.45, 1.66, 5.72], [7.16, 6.31, 9.8], [0.1, 6.63, 4.62], [7.38, 10.4, 7.39]], "Zn": [[1.29, 3.61, 3.02], [7.97, 5.41, 6.5], [5.98, 2.46, 6.14], [7.78, 8.68, 4.7], [4.59, 10.24, 1.79], [9.06, 3.41, 4.79], [0.44, 4.6, 6.47], [4.76, 9.57, 9.63]]}}, "density": {"method": "The volume that VASP's r²SCAN+rVV10 gave after the learned potential's quench.", "known_error": "It was 4% from the measured density (root mean square) in 45 oxide glasses and dense films.", "g_per_cm3": 6.29}, "thermal_conductivity": {"method": "Calculated by the harmonic theory of Allen and Feldman, in r²SCAN+rVV10 without spin, by our plane-wave PAW DFT code. That relaxed the cell's atoms again at its volume, to 0.003 eV/Å, and found its force constants by perturbation theory, at 500 eV and Γ. They were interpolated to 4×4×4 wavevectors, with the long-ranged forces of the Born charges. A mode's diffusivity sums its couplings to the others by the heat flux, and we gave that sum's delta function a Gaussian's standard deviation of 1.1 meV, which is four spacings of the lower half of the modes. The modes have Bose–Einstein statistics, and the structure is frozen at every temperature. Anharmonicity, the long free paths of sound waves, any electrons' heat and a film's interfaces are left out.", "known_error": "It usually reads low, and it failed its check on films. For about 55 bulk oxide glasses at room temperature, it gave a median 0.8 of the measured value, and 0.65 to 1.1 for eight in ten. About a quarter of those were measured as diffusivities, which we multiplied by our own heat capacities. For 19 oxide and nitride films the median was 0.8 too, but that range was 0.5 to 1.6, and it predicted the changes between one laboratory's films no better than assuming none. In–Zn and In–Ga–Zn oxides read 0.45 to 0.75, and no oxide of Hf or Zr could be checked. Other temperatures are nearly unchecked, and the cold values can be much lower still, as Si₃N₄'s was at 100 K.", "at_300_k_w_per_m_k": 0.8, "along_x_y_and_z_at_300_k_w_per_m_k": [0.823, 0.785, 0.79], "by_temperature_w_per_m_k": {"100 K": 0.437, "150 K": 0.581, "200 K": 0.68, "250 K": 0.75, "300 K": 0.8, "400 K": 0.861, "500 K": 0.895, "600 K": 0.915}}, "dielectric_response": {"method": "Perturbation theory in r²SCAN+rVV10 by our DFT code, on a shifted 2×2×2 mesh, with the ions' part from the harmonic modes at Γ. One soft mode can dominate that part in a cell.", "known_error": "These weren't themselves checked against measurements. In 356 oxide cells both constants were a median 2% above those of a method in VASP, whose static constant erred by about 25% against measured oxides. That one was 1.6 to 1.8 times too high for five of nine films with much La or Zr, and only 0.4 to 0.6 of the four highest measured constants, those of Nb₂O₅, SrTa₂O₆, LaLuO₃ and a bismuth borate.", "electronic_dielectric_constant": 4.19, "static_dielectric_constant": 14.6, "mean_born_charges_e": {"O": -2.05, "Sn": 4.06, "Zn": 2.22}}, "run_times": ["r²SCAN+rVV10 relaxation, perturbation theory with a field and Allen–Feldman sums in our DFT code (100 atoms): 740 s on 16 vCPUs (AMD EPYC)."]}